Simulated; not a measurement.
{"material": "amorphous Sn₇₃W₁₉In₈ oxide", "family": "amorphous oxide semiconductors", "design": {"base": "Sn", "second": "W", "second_percent": 19, "third": "In", "third_percent": 8, "fourth": null, "fourth_percent": 0}, "nominal_atomic_percent": {"In": 2.54, "O": 68.25, "Sn": 23.17, "W": 6.03}, "method": "The learned potential PET-MAD-S 1.6 cooled 6 melts of about 99 atoms (starting temperature 3500 to 3800 K) at 77 to 84 K/ps, with its pressure corrected to DFT's, to 45% of their starting temperature, and then to 300 K in a few ps. r²SCAN+rVV10 then relaxed each glass's atoms and volume at 0 K. Springs kept the hot anions from pairing. So fast a quench leaves more disorder than a real glass has, and the composition may really crystallise or unmix. VASP then calculated the cells in r²SCAN+rVV10 at one k-point, without spin. A cell counts as relaxed if no force is over 0.15 eV/Å. A learned potential proposes how the ions follow a strain or a field, and directions in which it slides are pinned. That can leave one cell's modulus a fifth too high. The moduli are Voigt's averages, an upper bound. Neighbours are counted within 1.32 times the cation's usual distance to its three nearest anions, and their means are over the cations. The mean bond length averages each kind of bond's median. The formation energy is from the elements' crystals and molecules, whose runs had their own cutoff and k-meshes, with no correction. The electrons' responses are plain r²SCAN's. ε∞ is from our DFT code, by perturbation theory on a 3×3×3 mesh, with the cells as VASP had relaxed them. The ions' part of κ is VASP's, with Born charges from a finite field at one k-point. The spectrum is VASP's, of independent electrons on a 3×3×3 mesh, with the empty bands raised by HSE06's shift. Tauc's line is fitted where α is 30,000 to 200,000 per cm, and no gap is given where it ends well below the cells' lowest transitions. The index is at 633 nm, from our DFT code's ε∞, with that spectrum's dispersion.", "check_against_measurements": {"summary": "Against measurements on dense films and bulk glasses of oxides and oxynitrides, this method's mean error, and its root-mean-square error in a change, were: density 1% low and 5% (45 cases); Young's modulus 18% low and 21% (29 cases); index 1% high and 3% (34 cases); dielectric constant κ 3% low and 37% (76 cases); Tauc gap 13% low and 23% (31 cases, and 1 with no value). Over amorphous materials of all sorts, they were 1% high and 2% for 50 bond lengths, and 1% high and 13% for 53 coordination numbers. No formation energy or thermal conductivity was compared. Those cases had ε∞ from VASP's finite field at one k-point, so the index and κ with our DFT code's ε∞ haven't been compared with measurements.", "properties": {"density": {"bar": "met", "least_change_taken_as_resolved": "12%"}, "Young's modulus": {"bar": "missed, with an error in a change of 21% (23% among films), against a bar of 11% and 64% for predicting no change", "least_change_taken_as_resolved": "26%"}, "refractive index": {"bar": "missed, with an error in a change of 4.1% among films, against a bar of 3.5% and 19% for predicting no change", "least_change_taken_as_resolved": "7%"}, "dielectric constant κ": {"bar": "missed, with an error in a change of 37% (45% among films), against a bar of 15% and 90% for predicting no change", "least_change_taken_as_resolved": "57%"}, "mean bond length": {"bar": "missed, with an error in a change of 2.7% among films, against a bar of 2% and 22% for predicting no change", "least_change_taken_as_resolved": "4%"}, "mean coordination number": {"bar": "missed, with an error in a change of 13% (15% among films), against a bar of 10% and 69% for predicting no change", "least_change_taken_as_resolved": "17%"}}}, "density_g_per_cm3": {"mean": 6.374, "standard_error": 0.105, "cells": 6}, "youngs_modulus_gpa": {"mean": 90.6, "standard_error": 6.113, "cells": 6}, "refractive_index": {"mean": 2.057, "standard_error": 0.017, "cells": 4}, "static_dielectric_constant": {"mean": 12.408, "standard_error": 0.579, "cells": 4}, "tauc_gap_ev": {"mean": 3.035, "standard_error": 0.098, "cells": 4}, "mean_coordination": {"mean": 5.622, "standard_error": 0.071, "cells": 6}, "mean_bond_length_angstrom": {"mean": 2.029, "standard_error": 0.005, "cells": 6}, "formation_energy_ev_per_atom": {"mean": -1.821, "standard_error": 0.008, "cells": 6}, "reuss_lower_bound_on_youngs_modulus_gpa": 80.631, "neighbours": {"In": {"O": {"number": 5.786, "median_distance_angstrom": 2.157}}, "O": {"In": {"number": 0.2, "median_distance_angstrom": 2.157}, "Sn": {"number": 1.963, "median_distance_angstrom": 2.062}, "W": {"number": 0.447, "median_distance_angstrom": 1.824}}, "Sn": {"O": {"number": 5.761, "median_distance_angstrom": 2.062}}, "W": {"O": {"number": 5.028, "median_distance_angstrom": 1.824}}}, "spectrum": {"note": "Near and below the gap it includes the defect states that so fast a quench leaves.", "photon_energy_ev": [2.0, 2.5, 3.0, 3.5, 4.0, 4.5, 5.0, 5.5, 6.0], "epsilon_2": [0.0, 0.0, 0.028, 0.194, 0.575, 1.02, 1.566, 2.175, 2.805]}, "notes_on_the_results": {"remarks": ["HSE06's highest filled and lowest empty levels at Γ, which may be a defect's, lie 2.86, 2.79, 2.93, 2.64 eV apart in the cells. It puts the six levels on each side of the gap 1.11 eV further apart, on average, than r²SCAN does.", "Tauc's line is fitted to the cells' mean r²SCAN spectrum of independent electrons, raised by that much, where α is 30,000 to 200,000 cm⁻¹. α first reaches 10,000 cm⁻¹ at 3.35 eV and 100,000 cm⁻¹ at 4.50 eV.", "The cells' own indices are 2.031, 2.027, 2.094, 2.074, and those cells' mean density is 6.372 g/cm³."]}, "run_times": ["r²SCAN response to a field in our DFT code, 4 runs (98 to 103 atoms): 29 to 32 s each on one H100."]}